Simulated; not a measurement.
{"formula": "C17H11NdO11", "space_group": "P-1", "property": "refractive index and optical absorption", "method": {"name": "r²SCAN+rVV10 by independent particles, moved to HSE06's gap, without excitons, local fields, phonons or spin–orbit coupling", "program": "our DFT code", "known_error": "We have no test with 4f electrons held in the core, and in our tests on 54 other crystals with direct gaps over 1.2 eV, it missed the refractive index measured below the gap by 3% on average."}, "notes": ["Local fields would lower the index and the absorption most for light polarised perpendicular to its layers. In our tests on four layered semiconductors, that index less the one within the layers was 0.2 to 0.6 too high, so a large birefringence may be half the real one, and a small one many times too small or of the wrong sign. The 4f electrons of Nd are held in the core, so every transition from or to them is missing, and the real crystal can absorb light below these onsets.", "Coordinates of k are in the reciprocal axes of the conventional cell.", "The remaining notes are on the crystal's structure and ground state.", "Nd is calculated as trivalent, with its 4f electrons held in the core, so their moment and levels are left out. Its PAW file is pslibrary's, regenerated with an added f projector that was set by agreement with VASP.", "The gap in r²SCAN+rVV10 is usually too narrow, but the 4f levels that are left out, above all Pr's and Tb's, can really lie inside a wide gap, and make the real one narrower still."], "structure": {"cell": {"a": 8.808, "b": 8.715, "c": 12.559, "alpha": 81.83, "beta": 69.72, "gamma": 60.02}, "sites": [["Nd", "2i", 0.0831, 0.27, 0.0862], ["H", "2i", 0.0553, 0.0432, 0.348], ["H", "2i", 0.0635, 0.5384, 0.2709], ["H", "2i", 0.1367, 0.501, 0.6033], ["H", "2i", 0.16, 0.2323, 0.5621], ["H", "2i", 0.2133, 0.9043, -0.0088], ["H", "2i", 0.2695, 0.6032, 0.5169], ["H", "2i", 0.3407, 0.8744, 0.3854], ["H", "2i", 0.3892, 0.9344, 0.9462], ["H", "2i", 0.3809, 0.8289, 0.7889], ["H", "2i", 0.4537, 0.684, 0.0352], ["H", "2i", 0.4922, 0.4958, 0.6392], ["C", "2i", 0.1101, 0.9758, 0.7038], ["C", "2i", 0.153, 0.6455, 0.0606], ["C", "2i", 0.183, 0.5569, 0.2506], ["C", "2i", 0.2482, 0.6144, 0.1444], ["C", "2i", 0.2465, 0.4893, 0.525], ["C", "2i", 0.2583, 0.024, 0.6767], ["C", "2i", 0.2644, 0.1591, 0.6035], ["C", "2i", 0.2696, 0.5261, 0.3312], ["C", "2i", 0.3313, 0.3924, 0.8381], ["C", "2i", 0.3241, 0.1323, 0.2319], ["C", "2i", 0.3912, 0.93, 0.7307], ["C", "2i", 0.4001, 0.6411, 0.1178], ["C", "2i", 0.4059, 0.1987, 0.5865], ["C", "2i", 0.4294, 0.54, 0.3029], ["C", "2i", 0.4523, 0.9046, 0.3673], ["C", "2i", 0.4616, 0.0367, 0.2934], ["C", "2i", 0.492, 0.6001, 0.1965], ["O", "2i", 0.0316, 0.0065, 0.6247], ["O", "2i", 0.0674, 0.9086, 0.7939], ["O", "2i", 0.0728, 0.5563, 0.0656], ["O", "2i", 0.1474, 0.7596, 0.9862], ["O", "2i", 0.1578, 0.1638, 0.2775], ["O", "2i", 0.1888, 0.4811, 0.4357], ["O", "2i", 0.2087, 0.5073, 0.796], ["O", "2i", 0.2582, 0.9874, -0.0067], ["O", "2i", 0.3148, 0.2799, 0.9085], ["O", "2i", 0.3764, 0.1802, 0.1319], ["O", "2i", 0.416, 0.3385, 0.5252]], "relaxed_in": "r²SCAN+rVV10", "starting_structure": "a measured one from the Crystallography Open Database"}, "values": {"refractive_index_at_long_wavelengths": 1.8, "electronic_permittivity": 3.23, "refractive_index_at_589_nm": 1.85, "refractive_index_at_589_nm_by_polarisation": {"at 46° from b": 1.58, "at 34° from c": 1.96, "at 37° from a": 1.97}, "birefringence_at_long_wavelengths": 0.355, "birefringence_at_589_nm": 0.399, "abbe_number": 21, "onset_of_direct_absorption_at_1_per_μm_eV": 4.12, "onset_above_band_gap_eV": 0.08, "onset_of_direct_absorption_at_10_per_μm_eV": 4.25, "direct_absorption_at_589_nm_per_μm": 0, "efficiency_of_an_ideal_solar_cell_0.5_μm_thick_by_direct_absorption_percent": 0.0}, "ground_state": {"method": "r²SCAN+rVV10", "program": "our DFT code", "energy_above_hull_meV_per_atom": 184, "magnetic_order_without_4f_moments": "none"}, "notes_on_the_results": {"notes": ["Every transition is moved up by 0.83 eV, which makes the least direct gap 4.07 eV, as in HSE06. The band gap in HSE06 is 4.04 eV, and without phonons nothing is absorbed between the two.", "The transition across r²SCAN+rVV10's least direct gap, at a point near k = (−0.21, 0.03, 0.24), is weak: its Kane energy 2|p|²/m is 0.02 eV, as a mean over polarisations. The first transition at that point whose mean Kane energy is 1 eV or more lies 0.77 eV higher.", "Some polarisation reaches 1 per μm at 4.08 eV, and at 4.43 eV all of them do, a spread of 0.35 eV. The first polarisation lies at 39° from c and the last at 38° from b, 89° apart.", "Up to 11 eV, the mean ε₂, smoothed by 0.1 eV, has peaks of 3.1 at 4.6 eV, 3.4 at 5.5 eV, 3.0 at 6.4 eV and 1.7 at 9.3 eV.", "The onsets share the error of HSE06's gap. In our tests on crystals other than halides to which it gave 4 to 6 eV, HSE06 missed 14 measured band gaps by 0.4 eV on average, nearly always too narrow, and 28 edges of absorption by as much, either way."]}, "run_times": {"this_property": ["Our DFT code, HSE06 single point with band energies (80 atoms, 12 k-points, bands at 8 k-points): 11 min on 32 vCPUs (AMD EPYC).", "Our DFT code, r²SCAN+rVV10 single point with independent-particle optics (80 atoms, 24 k-points, 357 bands, k·p interpolation between the k-points): 77 s on 16 vCPUs (AMD EPYC).", "Our DFT code, r²SCAN+rVV10 single point with independent-particle optics (80 atoms, 24 k-points, 1 k-point for the optics, 121 empty bands): 59 s on 16 vCPUs (AMD EPYC).", "Together these used 6.4 vCPU-hours."]}}